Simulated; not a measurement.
{"formula": "Ca8Pd3Au2", "space_group": "Cmmm", "property": "orbital make-up of the electronic states", "method": {"name": "r²SCAN, with Löwdin's projections of the states", "program": "our DFT code", "known_error": "In our tests on 61 crystals, our DFT code and VASP agreed within 0.05 eV on a centre and 1 point on a share nine times in ten, but another choice of orbitals often changes a share by 10 to 60% of itself, and typically moves a centre by 0.1 eV, or by 0.3 for an early metal's d and 0.7 for a metal's p."}, "notes": ["Our DFT code projects the states on free atoms' orbitals, made orthogonal by Löwdin's method, and our own script averages over energy, so counts and shares are approximate.", "A shell's centre is the mean energy of the middle 80% of its filled states, over all its element's atoms, and its marks are the means around their 10% and 90% points. Its count includes its share of the bonds, so a formally empty shell has one too.", "Energies are from the Fermi level, and states are counted down to −12 eV. A shell may have gaps between its marks, so its centre is a mean and needn't be a level. Weight in a distant band can pull a mark far out, and the centre too.", "Densities of states are of both spins, and are converged to about 5%, except beside narrow peaks and in dips. Those at the Fermi level are averaged over about 0.1 eV, so beside a steep edge they take in its tail.", "The empty d shell of Ca is projected on for the shares, and not for the counts.", "The d shell of Ca is wide enough to take in part of the neighbours' states, so its weight at the Fermi level can be too high.", "These states are calculated without spin–orbit coupling, which would split Au 5d."], "caution": "Some of these results are doubtful; see the notes after them.", "values": {"filled_shells": {"Pd 4d": {"electrons_per_atom": 9.7, "centre_eV": -2.98, "lower_mark_eV": -3.4, "upper_mark_eV": -2.5}, "Au 5d": {"electrons_per_atom": 9.9, "centre_eV": -4.97, "lower_mark_eV": -5.1, "upper_mark_eV": -4.9}}, "states_at_the_fermi_level_per_eV_per_atom": 0.39, "mean_states_per_eV_per_atom_in_ranges_from_the_fermi_level": {"−1.5 to 0 eV": 0.42, "−0.3 to 0 eV": 0.4, "0 to 0.3 eV": 0.4, "0 to 1.5 eV": 0.73}, "shares_at_the_fermi_level_percent": {"Ca 3d": 44, "Pd 4d": 4, "Au 5d": 1, "the rest": 51}, "states_at_the_fermi_level_per_eV_per_atom_of_its_element": {"Ca 3d": 0.28, "Pd 4d": 0.067, "Au 5d": 0.027}}, "structure": {"cell": {"a": 10.007, "b": 14.228, "c": 5.018}, "sites": [["Ca", "4i", 0, 0.1218, 0], ["Ca", "4i", 0, 0.3785, 0], ["Ca", "8q", 0.2487, 0.3787, 0.5], ["Pd", "2c", 0.5, 0, 0.5], ["Pd", "4g", 0.2529, 0, 0], ["Au", "4j", 0, 0.2501, 0.5]], "relaxed_in": "r²SCAN", "starting_structure": "a calculated one from the Alexandria database"}, "ground_state": {"method": "r²SCAN", "program": "our DFT code", "energy_above_hull_meV_per_atom": 51, "magnetic_order": "none"}, "notes_on_the_results": {"notes": ["Within 1.5 eV of the Fermi level the density of states, per eV and atom and averaged over about 0.1 eV, is highest (1.11) at +0.80 eV. It stays above half of that from +0.28 to +1.38 eV. Within 1.5 eV of the Fermi level it is lowest (0.21) at −0.65 eV.", "The rest of the states lies in shells that aren't named, such as most elements' outer s, or in no orbital, as between the atoms. At the Fermi level it is so large that the named shells are a poor description. Most metals' empty p shells aren't projected on, so their neighbours' counts and shares take in part of that weight."]}, "run_times": {"this_property": ["Our DFT code, r²SCAN single point with density of states, 2 runs (13 atoms, 175 k-points, 832-point k-mesh for the density of states): 37 to 39 s each on 16 vCPUs (AMD EPYC).", "Of these, the runs added for the analysis of the shells (methods run: r²SCAN) used 9.9 vCPU-minutes.", "Of these, the runs added for the analysis of the Fermi level (methods run: r²SCAN) used 10 vCPU-minutes.", "A calculation may also rest on runs that weren't added for it."]}}